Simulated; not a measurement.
{"formula": "Cu2ZnSnSe3S", "space_group": "P1", "property": "surface energy and band edges", "of": {"face": "(0 1 -1)", "terminations": ["S, with Zn at 0.67 Å beneath it as cut", "Cu, with Se at 0.59 Å, Cu at 1.18 Å and Se at 1.86 Å beneath it as cut"]}, "method": {"name": "r²SCAN on a slab", "program": "dft"}, "notes": ["The cut breaks 5.7 Cu–S (2.27 Å), 2.8 Cu–Se (2.43 Å) and 2.8 Zn–Se (2.45 Å) bonds per nm², for the two new faces together.", "The slab's two sides differ, so its energy and stress are their means, and any pair of numbers is in the order of the terminations.", "The slab is bare and stoichiometric. A learned potential (PET-OMat) chose its cut.", "The values leave out spin–orbit coupling.", "The remaining notes are on the crystal's structure and ground state.", "r²SCAN puts Cu's and Ag's filled d levels too high, so such a compound's gap is typically 0.6 to 1.1 eV too narrow, and can close."], "caution": "Some of these results are doubtful; see the notes after them.", "structure": {"cell": {"a": 5.625, "b": 5.627, "c": 6.872, "alpha": 114.05, "beta": 113.9, "gamma": 90.16}, "sites": [["Cu", "1a", 0, 0, 0], ["Cu", "1a", 0.2953, 0.7635, 0.5282], ["Zn", "1a", 0.5277, 0.4827, 0.0084], ["Sn", "1a", 0.7702, 0.2402, 0.5157], ["Se", "1a", 0.1623, 0.6411, 0.7755], ["Se", "1a", 0.3739, 0.373, 0.2542], ["Se", "1a", 0.9134, 0.8537, 0.2547], ["S", "1a", 0.6448, 0.1129, 0.7714]], "relaxed_in": "r²SCAN", "starting_structure": "a calculated one from the Materials Project", "slab": {"atoms": 32, "thickness_A": 20.1, "surface_cell": {"a": 5.62, "b": 6.88, "gamma": 66.0}}}, "values": {"mean_surface_energy_J_per_m2": null, "ionisation_energy_eV": null, "electron_affinity_eV": null}, "ground_state": {"method": "r²SCAN", "program": "dft", "energy_above_hull_meV_per_atom": 16, "magnetic_order": "none"}, "notes_on_the_results": {"notes": ["As cut, the slab seems to have an electric field inside, from a polar cut or from charge that passes between its sides, and it wasn't relaxed. Another termination of this face needn't have one. Such a field tilts a slab's levels, and makes its energy depend on its thickness. So its figures are unreliable, and none is given as a value."], "on_the_method": {"known_error": "None applies, since it gives no value."}}, "run_times": {"this_property": ["The learned potential PET-OMat, first guess at the structure, which DFT may not use (8 atoms): 15 s on 4 vCPUs (AMD EPYC).", "The learned potential PET-OMat, screening and relaxations of candidate slabs, 6 runs (at most 128 atoms): from 37 s (1 face) to 2.5 min (14 faces) on 16 vCPUs, summing to 7.2 min.", "r²SCAN single point, 34 runs: from 22 s (16 atoms, 105 k-points) to 5.3 min (64 atoms, 48 k-points, cell with vacuum) on 16 vCPUs (AMD EPYC), summing to 68 min.", "r²SCAN single point, 8 runs: from 22 s (8 atoms, 150 k-points) to 59 s (24 atoms, 9 k-points, cell with vacuum) on 4 vCPUs (AMD EPYC), summing to 4.7 min.", "r²SCAN relaxation in a fixed cell, 6 runs (cell with vacuum): from 45 s (24 atoms, 16 k-points, 5 steps) to 3.4 min (40 atoms, 36 k-points, 5 steps) on 16 vCPUs (AMD EPYC), summing to 10 min.", "HSE06 single point with band energies, 2 runs (8 atoms, 100 k-points): 54 s (bands at 7 k-points) and 57 s (bands at 2 k-points) on 16 vCPUs (AMD EPYC).", "HSE06 single point, 3 runs: from 3.0 min (8 atoms, 100 k-points) to 11 min (24 atoms, 9 k-points, cell with vacuum) on 16 vCPUs (AMD EPYC), summing to 25 min.", "r²SCAN single point with band energies, 2 runs (8 atoms, bands at 1 k-point): 20 s (100 k-points) and 22 s (5×5×5 k-mesh) on 4 vCPUs (AMD EPYC).", "Together these used 30 vCPU-hours.", "These runs were for 11 cuts of its faces together."]}}